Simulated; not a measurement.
{"material": "Au on diamond(110)", "family": "contacts to diamond", "design": {"semiconductor": "diamond", "face": "(110)", "contact": "Au", "termination": null}, "name": "Au on diamond(110)", "semiconductor": "diamond", "semiconductor_face": "(110)", "contact": "Au", "contact_structure": "fcc", "contact_space_group": "Fm-3m", "spin": "none, so any magnetic order is left out", "terminating_element": null, "segregated_element": null, "method": "Periodic cells of alternating semiconductor and contact, each with two interfaces and its own orientation of the contact, which takes the strain. The learned potential PET-MAD chose each cell's endings and arrangement. Our DFT code then relaxed all but the semiconductor's middle in r²SCAN (PAW, 480 eV). A barrier joins r²SCAN's Fermi level to the bulk's HSE06 band edges through the electrostatic potential in that middle, with spin–orbit coupling in the valence edge. It and the interface energy are means of the cell's two interfaces. The interface energy is against the bulk semiconductor and the strained contact, whose strain energy is the learned potential's, at the chemical potentials given, which are in the middle of any range that is left free, and against the pure element for any added atoms. That with no reservoir has each cell at the potentials that favour it least, of those that the two crystals allow. A relaxation has settled once its forces are under 0.12 eV/Å and the next step promises under 0.03 eV, or once they are under 0.35 eV/Å and two steps have gained under 0.03 eV.", "check_against_measurements": {"summary": "This method failed its comparison with measurements on such contacts. Against published hole barriers of 38 contacts on bare or terminated diamond, it was 0.62 eV off (root mean square), and 0.31 eV too high on average. The difference between two contacts or terminations was 0.66 eV off, which ties with the 0.67 eV of predicting none. Compounds and interface energies are unchecked. That comparison came before terminated faces were made to keep their order, and a rerun of most of those cases was no better. The calculated gap is 5.30 eV, against a measured 5.47 (as quoted by Baumann and Nemanich, Journal of Applied Physics 83, 2072, 1998). So these values are this method's, and aren't known to be a real contact's.", "properties": {}}, "notes": ["every interface is clean and at 0 K; the search lets the outer 3 to 4 Å of each crystal mix, which for a reactive metal can take up most or all of the contact, as that may be only 11 Å thick", "the search is short and can miss the lowest arrangement, and the barriers have no image lowering or band bending", "the k-mesh is shifted to leave out the zone's centre, so states at a band's very edge aren't sampled; a negative barrier means that the Fermi level lies in the band, and its size is rough", "VASP supplied the band edges' small steps from the k-mesh to the true extrema, and the spin–orbit shift"], "electron_barrier_eV": 3.71, "hole_barrier_eV": 1.58, "hse06_band_gap_eV": 5.3, "interface_energy_J_per_m2": 5.01, "interface_energy_with_no_reservoir_J_per_m2": 5.01, "values_are": "means over the cells", "cells_without_a_result": 0, "barrier_standard_error_eV": 0.08, "barrier_standard_error_is": "from the 0.14 eV by which such a contact's cells usually scatter", "chemical_potentials_against_the_elements_eV": {"C": 0.0, "Au": 0.0}, "cells": [{"contact_face": "(111)", "contact_strains_percent": [-0.3, -2.3], "area_angstrom2": 35.9, "formula": "C112Au28", "electron_barrier_eV": 3.73, "hole_barrier_eV": 1.57, "interface_energy_J_per_m2": 4.93, "k_mesh": [6, 4, 1], "largest_force_eV_per_angstrom": 0.297, "relaxation_settled": true, "thickest_mixed_layer_angstrom": 0.0, "contact_atoms": 28, "contact_atoms_over_3.6_angstrom_from_the_semiconductors": 20, "structure_from_the_learned_potential": {"lattice_angstrom": [[-5.035, 0.0, 0.0], [-2.518, -7.121, 0.0], [1.519, -3.299, 32.433]], "species": ["Au", "Au", "Au", "Au", "Au", "Au", "Au", "Au", "Au", "C", "C", "C", "C", "C", "C", "C", "C", "C", "C", "C", "C", "C", "C", "C", "C", "C", "C", "C", "C", "C", "C", "C", "C", "C", "C", "C", "C", "C", "C", "C", "C", "C", "C", "C", "C", "C", "C", "C", "C", "C", "C", "C", "C", "C", "C", "C", "C", "C", "C", "C", "C", "C", "C", "C", "C", "C", "C", "C", "C", "C", "C", "C", "C", "C", "C", "C", "C", "C", "C", "C", "C", "C", "C", "C", "C", "C", "C", "C", "C", "C", "C", "C", "C", "C", "C", "C", "C", "C", "C", "C", "C", "C", "C", "C", "C", "C", "C", "C", "C", "C", "C", "C", "C", "C", "C", "C", "C", "C", "C", "C", "C", "Au", "Au", "Au", "Au", "Au", "Au", "Au", "Au", "Au", "Au", "Au", "Au", "Au", "Au", "Au", "Au", "Au", "Au", "Au"], "cartesian_positions_angstrom": [[-3.378, -3.137, -13.99], [-3.429, -0.27, -13.82], [-5.891, -4.435, -13.673], [-3.398, -5.91, -13.625], [-0.966, -1.583, -13.196], [-3.744, -2.374, -11.514], [-6.31, -6.122, -11.453], [-3.794, -6.868, -10.982], [-1.246, -3.282, -10.952], [-3.768, -1.69, -9.494], [-3.774, -5.267, -9.449], [-2.478, -4.5, -9.397], [-6.29, -5.342, -9.4], [-5.065, -4.502, -9.392], [-2.478, -0.932, -9.388], [-5.059, -0.941, -9.381], [-1.254, -1.777, -9.356], [-3.767, -2.674, -8.226], [-2.511, -3.558, -8.187], [-5.031, -3.549, -8.191], [-2.519, -7.111, -8.187], [-5.025, -7.114, -8.188], [-3.774, -6.232, -8.182], [-6.288, -6.263, -8.185], [-1.256, -2.691, -8.148], [-3.772, -1.783, -6.934], [-6.294, -5.359, -6.916], [-5.036, -4.458, -6.918], [-3.772, -5.346, -6.922], [-2.513, -4.456, -6.91], [-5.038, -0.895, -6.911], [-2.508, -0.892, -6.913], [-1.256, -1.791, -6.905], [-3.78, -2.677, -5.672], [-5.03, -3.566, -5.662], [-6.294, -6.239, -5.659], [-2.517, -7.119, -5.66], [-2.516, 0.003, -5.661], [-3.775, -6.235, -5.661], [-2.52, -3.559, -5.656], [-1.254, -2.679, -5.654], [-3.774, -1.787, -4.416], [-5.029, -0.892, -4.404], [-6.291, -5.343, -4.408], [-5.029, -4.454, -4.405], [-1.256, -1.781, -4.401], [-2.518, -4.456, -4.401], [-2.518, -0.891, -4.407], [-3.774, -5.35, -4.403], [-5.036, -3.561, -3.147], [-6.294, -6.231, -3.147], [-2.518, -3.561, -3.147], [-3.777, -6.231, -3.147], [-2.518, 0.0, -3.147], [-3.777, -2.67, -3.147], [0.0, 0.0, -3.147], [-1.259, -2.67, -3.147], [-3.777, -1.78, -1.888], [-5.036, -4.451, -1.888], [-1.259, -1.78, -1.888], [-2.518, -4.451, -1.888], [-3.777, -5.341, -1.888], [-2.518, -0.89, -1.888], [-6.294, -5.341, -1.888], [-5.036, -0.89, -1.888], [-2.518, 0.0, -0.629], [-3.777, -2.67, -0.629], [0.0, 0.0, -0.629], [-1.259, -2.67, -0.629], [-2.518, -3.561, -0.629], [-3.777, -6.231, -0.629], [-5.036, -3.561, -0.629], [-6.294, -6.231, -0.629], [-3.777, -5.341, 0.629], [-2.518, -0.89, 0.629], [-6.294, -5.341, 0.629], [-5.036, -0.89, 0.629], [-1.259, -1.78, 0.629], [-2.518, -4.451, 0.629], [-3.777, -1.78, 0.629], [-5.036, -4.451, 0.629], [-2.518, -3.561, 1.888], [-3.777, -6.231, 1.888], [-5.036, -3.561, 1.888], [-6.294, -6.231, 1.888], [0.0, 0.0, 1.888], [-1.259, -2.67, 1.888], [-2.518, 0.0, 1.888], [-3.777, -2.67, 1.888], [-1.259, -1.78, 3.147], [-2.518, -4.451, 3.147], [-3.777, -1.78, 3.147], [-5.036, -4.451, 3.147], [-6.294, -5.341, 3.147], [-5.036, -0.89, 3.147], [-3.777, -5.341, 3.147], [-2.518, -0.89, 3.147], [-5.035, -3.56, 4.394], [-3.775, -6.226, 4.408], [-3.781, -2.669, 4.41], [-1.256, -2.67, 4.41], [-6.3, -6.227, 4.408], [-2.52, -7.112, 4.404], [-5.037, -7.12, 4.412], [-2.519, -3.556, 4.424], [-5.039, -4.469, 5.646], [-5.036, -0.871, 5.665], [-2.519, -0.92, 5.676], [-6.302, -5.327, 5.683], [-3.79, -1.759, 5.677], [-1.249, -1.76, 5.682], [-3.774, -5.326, 5.681], [-2.52, -4.45, 5.71], [-5.043, -3.546, 6.848], [-1.236, -2.706, 6.876], [-3.814, -2.706, 6.868], [-3.807, -6.273, 6.884], [-6.264, -6.267, 6.892], [-5.038, -7.109, 6.886], [-2.516, -7.042, 6.938], [-2.524, -3.46, 6.969], [-5.047, -5.053, 8.43], [-5.031, -1.514, 8.459], [-2.515, -0.787, 8.929], [-2.538, -4.141, 9.0], [-5.179, -3.349, 10.67], [-0.2, -0.555, 11.115], [-5.25, -6.196, 11.176], [-2.682, -2.035, 11.322], [-2.731, -4.894, 11.497], [-4.488, -2.081, 13.632], [-1.93, -0.604, 13.695], [-6.978, -6.362, 13.737], [-4.503, -4.885, 13.742], [-1.951, -3.436, 13.786], [-3.667, -3.531, 16.275], [-1.104, -2.064, 16.242], [-3.634, -0.704, 16.128], [-3.689, -6.355, 16.232], [-6.166, -4.912, 16.163]]}, "structure_relaxed_in_r2scan": {"lattice_angstrom": [[-5.035, 0.0, 0.0], [-2.518, -7.121, 0.0], [1.582, -3.218, 32.388]], "species": ["Au", "Au", "Au", "Au", "Au", "Au", "Au", "Au", "Au", "C", "C", "C", "C", "C", "C", "C", "C", "C", "C", "C", "C", "C", "C", "C", "C", "C", "C", "C", "C", "C", "C", "C", "C", "C", "C", "C", "C", "C", "C", "C", "C", "C", "C", "C", "C", "C", "C", "C", "C", "C", "C", "C", "C", "C", "C", "C", "C", "C", "C", "C", "C", "C", "C", "C", "C", "C", "C", "C", "C", "C", "C", "C", "C", "C", "C", "C", "C", "C", "C", "C", "C", "C", "C", "C", "C", "C", "C", "C", "C", "C", "C", "C", "C", "C", "C", "C", "C", "C", "C", "C", "C", "C", "C", "C", "C", "C", "C", "C", "C", "C", "C", "C", "C", "C", "C", "C", "C", "C", "C", "C", "C", "Au", "Au", "Au", "Au", "Au", "Au", "Au", "Au", "Au", "Au", "Au", "Au", "Au", "Au", "Au", "Au", "Au", "Au", "Au"], "cartesian_positions_angstrom": [[-3.39, -3.146, -13.994], [-3.494, -0.301, -13.808], [-5.907, -4.434, -13.665], [-3.451, -5.939, -13.668], [-1.016, -1.592, -13.183], [-3.736, -2.337, -11.51], [-6.351, -6.093, -11.455], [-3.833, -6.838, -11.002], [-1.244, -3.266, -10.956], [-3.772, -1.682, -9.464], [-3.794, -5.276, -9.446], [-2.508, -4.498, -9.391], [-6.311, -5.327, -9.393], [-5.078, -4.493, -9.388], [-2.483, -0.927, -9.371], [-5.057, -0.935, -9.369], [-1.253, -1.774, -9.353], [-3.781, -2.668, -8.221], [-2.526, -3.548, -8.199], [-5.041, -3.549, -8.193], [-2.533, -7.103, -8.192], [-5.029, -7.102, -8.189], [-3.782, -6.215, -8.183], [-6.3, -6.263, -8.196], [-1.265, -2.697, -8.153], [-3.78, -1.774, -6.934], [-6.296, -5.337, -6.935], [-5.03, -4.451, -6.923], [-3.775, -5.339, -6.915], [-2.524, -4.449, -6.928], [-5.045, -0.892, -6.923], [-2.516, -0.89, -6.923], [-1.264, -1.786, -6.909], [-3.778, -2.673, -5.67], [-5.036, -3.558, -5.667], [-6.294, -6.23, -5.674], [-2.517, -7.117, -5.668], [-2.522, -0.001, -5.665], [-3.78, -6.237, -5.66], [-2.52, -3.558, -5.669], [-1.26, -2.675, -5.656], [-3.781, -1.778, -4.41], [-5.04, -0.887, -4.409], [-6.296, -5.343, -4.41], [-5.038, -4.448, -4.41], [-1.261, -1.781, -4.402], [-2.519, -4.447, -4.409], [-2.519, -0.89, -4.406], [-3.778, -5.341, -4.406], [-5.036, -3.561, -3.147], [-6.294, -6.231, -3.147], [-2.518, -3.561, -3.147], [-3.777, -6.231, -3.147], [-2.518, 0.0, -3.147], [-3.777, -2.67, -3.147], [0.0, 0.0, -3.147], [-1.259, -2.67, -3.147], [-3.777, -1.78, -1.888], [-5.036, -4.451, -1.888], [-1.259, -1.78, -1.888], [-2.518, -4.451, -1.888], [-3.777, -5.341, -1.888], [-2.518, -0.89, -1.888], [-6.294, -5.341, -1.888], [-5.036, -0.89, -1.888], [-2.518, 0.0, -0.629], [-3.777, -2.67, -0.629], [0.0, 0.0, -0.629], [-1.259, -2.67, -0.629], [-2.518, -3.561, -0.629], [-3.777, -6.231, -0.629], [-5.036, -3.561, -0.629], [-6.294, -6.231, -0.629], [-3.777, -5.341, 0.629], [-2.518, -0.89, 0.629], [-6.294, -5.341, 0.629], [-5.036, -0.89, 0.629], [-1.259, -1.78, 0.629], [-2.518, -4.451, 0.629], [-3.777, -1.78, 0.629], [-5.036, -4.451, 0.629], [-2.518, -3.561, 1.888], [-3.777, -6.231, 1.888], [-5.036, -3.561, 1.888], [-6.294, -6.231, 1.888], [0.0, 0.0, 1.888], [-1.259, -2.67, 1.888], [-2.518, 0.0, 1.888], [-3.777, -2.67, 1.888], [-1.259, -1.78, 3.147], [-2.518, -4.451, 3.147], [-3.777, -1.78, 3.147], [-5.036, -4.451, 3.147], [-6.294, -5.341, 3.147], [-5.036, -0.89, 3.147], [-3.777, -5.341, 3.147], [-2.518, -0.89, 3.147], [-5.035, -3.567, 4.398], [-3.773, -6.236, 4.401], [-3.781, -2.676, 4.401], [-1.254, -2.676, 4.402], [-6.296, -6.236, 4.402], [-2.517, -7.12, 4.407], [-5.035, -7.128, 4.417], [-2.518, -3.559, 4.424], [-5.031, -4.488, 5.638], [-5.032, -0.885, 5.666], [-2.516, -0.936, 5.68], [-6.293, -5.339, 5.678], [-3.786, -1.776, 5.672], [-1.245, -1.773, 5.675], [-3.77, -5.342, 5.675], [-2.515, -4.46, 5.703], [-5.029, -3.564, 6.837], [-1.229, -2.724, 6.854], [-3.802, -2.717, 6.86], [-3.799, -6.282, 6.873], [-6.266, -6.283, 6.873], [-5.031, -7.114, 6.874], [-2.511, -7.064, 6.926], [-2.512, -3.473, 6.947], [-5.016, -5.052, 8.44], [-5.004, -1.496, 8.48], [-2.489, -0.758, 8.935], [-2.512, -4.149, 8.986], [-5.231, -3.334, 10.644], [-0.248, -0.553, 11.136], [-5.258, -6.162, 11.17], [-2.753, -2.034, 11.309], [-2.726, -4.866, 11.507], [-4.51, -2.038, 13.621], [-1.946, -0.55, 13.663], [-6.996, -6.317, 13.736], [-4.511, -4.841, 13.732], [-1.975, -3.372, 13.792], [-3.685, -3.486, 16.255], [-1.108, -2.003, 16.219], [-3.633, -0.654, 16.086], [-3.695, -6.303, 16.216], [-6.191, -4.854, 16.108]]}}, {"contact_face": "(110)", "contact_strains_percent": [-0.3, -0.3], "area_angstrom2": 35.9, "formula": "C96Au25", "electron_barrier_eV": 3.65, "hole_barrier_eV": 1.65, "interface_energy_J_per_m2": 5.17, "k_mesh": [6, 4, 1], "largest_force_eV_per_angstrom": 0.321, "relaxation_settled": true, "thickest_mixed_layer_angstrom": 0.0, "contact_atoms": 25, "contact_atoms_over_3.6_angstrom_from_the_semiconductors": 15, "structure_from_the_learned_potential": {"lattice_angstrom": [[5.035, 0.0, 0.0], [0.0, 7.121, 0.0], [-2.116, -0.608, 28.655]], "species": ["Au", "Au", "Au", "Au", "Au", "Au", "Au", "Au", "C", "C", "C", "C", "C", "C", "C", "C", "C", "C", "C", "C", "C", "C", "C", "C", "C", "C", "C", "C", "C", "C", "C", "C", "C", "C", "C", "C", "C", "C", "C", "C", "C", "C", "C", "C", "C", "C", "C", "C", "C", "C", "C", "C", "C", "C", "C", "C", "C", "C", "C", "C", "C", "C", "C", "C", "C", "C", "C", "C", "C", "C", "C", "C", "C", "C", "C", "C", "C", "C", "C", "C", "C", "C", "C", "C", "C", "C", "C", "C", "C", "C", "C", "C", "C", "C", "C", "C", "C", "C", "C", "C", "C", "C", "C", "C", "Au", "Au", "Au", "Au", "Au", "Au", "Au", "Au", "Au", "Au", "Au", "Au", "Au", "Au", "Au", "Au", "Au"], "cartesian_positions_angstrom": [[2.828, 0.419, -11.407], [1.279, 3.067, -11.366], [0.323, 6.038, -10.583], [2.87, 5.056, -10.058], [3.927, 2.526, -10.059], [1.339, 1.187, -9.084], [0.593, 4.047, -8.557], [3.824, 0.21, -8.484], [1.219, 5.37, -6.959], [1.289, 1.833, -6.925], [3.8, 1.84, -6.931], [0.045, 2.674, -6.907], [2.528, 6.148, -6.883], [4.98, 6.177, -6.852], [2.539, 2.552, -6.793], [3.755, 5.415, -6.752], [2.516, 3.572, -5.696], [1.251, 0.87, -5.69], [2.509, 0.019, -5.692], [3.774, 4.405, -5.672], [1.252, 4.451, -5.678], [3.784, 0.894, -5.67], [-0.004, 0.022, -5.676], [0.003, 3.564, -5.67], [1.251, 1.78, -4.413], [3.771, 1.785, -4.408], [3.782, 5.34, -4.398], [2.506, 2.666, -4.4], [1.265, 5.343, -4.412], [5.035, 2.671, -4.408], [2.523, 6.232, -4.409], [5.04, 6.232, -4.406], [0.0, 0.0, -3.147], [3.777, 4.451, -3.147], [0.0, 3.561, -3.147], [3.777, 0.89, -3.147], [2.518, 0.0, -3.147], [1.259, 4.451, -3.147], [2.518, 3.561, -3.147], [1.259, 0.89, -3.147], [1.259, 1.78, -1.888], [0.0, 6.231, -1.888], [1.259, 5.341, -1.888], [0.0, 2.67, -1.888], [3.777, 1.78, -1.888], [2.518, 6.231, -1.888], [3.777, 5.341, -1.888], [2.518, 2.67, -1.888], [2.518, 3.561, -0.629], [1.259, 0.89, -0.629], [2.518, 0.0, -0.629], [1.259, 4.451, -0.629], [0.0, 3.561, -0.629], [3.777, 0.89, -0.629], [0.0, 0.0, -0.629], [3.777, 4.451, -0.629], [3.777, 5.341, 0.629], [2.518, 2.67, 0.629], [3.777, 1.78, 0.629], [2.518, 6.231, 0.629], [1.259, 5.341, 0.629], [0.0, 2.67, 0.629], [1.259, 1.78, 0.629], [0.0, 6.231, 0.629], [0.0, 0.0, 1.888], [3.777, 4.451, 1.888], [0.0, 3.561, 1.888], [3.777, 0.89, 1.888], [2.518, 0.0, 1.888], [1.259, 4.451, 1.888], [2.518, 3.561, 1.888], [1.259, 0.89, 1.888], [1.259, 1.78, 3.147], [0.0, 6.231, 3.147], [1.259, 5.341, 3.147], [0.0, 2.67, 3.147], [3.777, 1.78, 3.147], [2.518, 6.231, 3.147], [3.777, 5.341, 3.147], [2.518, 2.67, 3.147], [5.034, 0.006, 4.401], [1.257, 0.896, 4.407], [3.775, 4.446, 4.403], [1.265, 4.455, 4.408], [5.041, 3.567, 4.404], [3.773, 0.895, 4.415], [2.516, 3.565, 4.412], [2.514, 0.006, 4.412], [1.255, 1.811, 5.671], [0.007, 2.681, 5.671], [0.0, 6.19, 5.674], [1.264, 5.348, 5.67], [2.512, 6.232, 5.675], [2.51, 2.661, 5.694], [3.767, 1.807, 5.694], [3.777, 5.358, 5.695], [5.015, 0.082, 6.749], [3.781, 4.345, 6.795], [1.204, 0.846, 6.844], [3.783, 0.811, 6.877], [1.285, 4.463, 6.912], [0.005, 3.635, 6.927], [2.53, 3.627, 6.923], [2.473, 0.034, 6.947], [0.03, 1.994, 8.474], [1.845, 5.837, 8.549], [2.58, 2.959, 9.067], [0.135, 4.31, 10.041], [4.12, 6.846, 10.048], [1.571, 0.708, 10.581], [2.528, 4.838, 11.333], [4.076, 2.208, 11.415], [3.205, 0.006, 12.893], [4.954, 4.824, 12.829], [1.548, 2.435, 12.83], [0.698, 0.043, 14.313], [2.372, 4.8, 14.33], [4.071, 2.398, 14.327], [3.215, 0.054, 15.846], [4.874, 4.753, 15.737], [1.604, 2.458, 15.798]]}, "structure_relaxed_in_r2scan": {"lattice_angstrom": [[5.035, 0.0, 0.0], [0.0, 7.121, 0.0], [-2.067, -0.561, 28.465]], "species": ["Au", "Au", "Au", "Au", "Au", "Au", "Au", "Au", "C", "C", "C", "C", "C", "C", "C", "C", "C", "C", "C", "C", "C", "C", "C", "C", "C", "C", "C", "C", "C", "C", "C", "C", "C", "C", "C", "C", "C", "C", "C", "C", "C", "C", "C", "C", "C", "C", "C", "C", "C", "C", "C", "C", "C", "C", "C", "C", "C", "C", "C", "C", "C", "C", "C", "C", "C", "C", "C", "C", "C", "C", "C", "C", "C", "C", "C", "C", "C", "C", "C", "C", "C", "C", "C", "C", "C", "C", "C", "C", "C", "C", "C", "C", "C", "C", "C", "C", "C", "C", "C", "C", "C", "C", "C", "C", "Au", "Au", "Au", "Au", "Au", "Au", "Au", "Au", "Au", "Au", "Au", "Au", "Au", "Au", "Au", "Au", "Au"], "cartesian_positions_angstrom": [[2.684, 0.402, -11.353], [1.168, 3.035, -11.305], [0.183, 6.008, -10.562], [2.73, 5.062, -9.966], [3.79, 2.53, -10.04], [1.358, 1.174, -9.011], [0.368, 4.094, -8.526], [3.893, 0.252, -8.44], [1.206, 5.394, -6.918], [1.27, 1.861, -6.914], [3.784, 1.83, -6.886], [0.01, 2.68, -6.882], [2.515, 6.134, -6.878], [4.978, 6.21, -6.838], [2.518, 2.572, -6.797], [3.753, 5.397, -6.777], [2.507, 3.583, -5.695], [1.252, 0.874, -5.707], [2.514, 0.021, -5.702], [3.771, 4.417, -5.665], [1.241, 4.458, -5.679], [3.785, 0.89, -5.657], [-0.003, 0.026, -5.662], [-0.005, 3.567, -5.651], [1.256, 1.776, -4.415], [3.768, 1.781, -4.401], [3.769, 5.35, -4.395], [2.509, 2.662, -4.402], [1.255, 5.346, -4.409], [5.03, 2.669, -4.405], [2.51, 6.236, -4.417], [5.034, 6.236, -4.402], [0.0, 0.0, -3.147], [3.777, 4.451, -3.147], [0.0, 3.561, -3.147], [3.777, 0.89, -3.147], [2.518, 0.0, -3.147], [1.259, 4.451, -3.147], [2.518, 3.561, -3.147], [1.259, 0.89, -3.147], [1.259, 1.78, -1.888], [0.0, 6.231, -1.888], [1.259, 5.341, -1.888], [0.0, 2.67, -1.888], [3.777, 1.78, -1.888], [2.518, 6.231, -1.888], [3.777, 5.341, -1.888], [2.518, 2.67, -1.888], [2.518, 3.561, -0.629], [1.259, 0.89, -0.629], [2.518, 0.0, -0.629], [1.259, 4.451, -0.629], [0.0, 3.561, -0.629], [3.777, 0.89, -0.629], [0.0, 0.0, -0.629], [3.777, 4.451, -0.629], [3.777, 5.341, 0.629], [2.518, 2.67, 0.629], [3.777, 1.78, 0.629], [2.518, 6.231, 0.629], [1.259, 5.341, 0.629], [0.0, 2.67, 0.629], [1.259, 1.78, 0.629], [0.0, 6.231, 0.629], [0.0, 0.0, 1.888], [3.777, 4.451, 1.888], [0.0, 3.561, 1.888], [3.777, 0.89, 1.888], [2.518, 0.0, 1.888], [1.259, 4.451, 1.888], [2.518, 3.561, 1.888], [1.259, 0.89, 1.888], [1.259, 1.78, 3.147], [0.0, 6.231, 3.147], [1.259, 5.341, 3.147], [0.0, 2.67, 3.147], [3.777, 1.78, 3.147], [2.518, 6.231, 3.147], [3.777, 5.341, 3.147], [2.518, 2.67, 3.147], [5.035, 0.005, 4.399], [1.262, 0.892, 4.402], [3.775, 4.441, 4.401], [1.266, 4.446, 4.402], [5.036, 3.562, 4.404], [3.776, 0.889, 4.41], [2.525, 3.554, 4.417], [2.521, -0.001, 4.409], [1.265, 1.808, 5.663], [0.017, 2.674, 5.662], [0.011, 6.19, 5.669], [1.27, 5.34, 5.658], [2.514, 6.228, 5.674], [2.527, 2.65, 5.7], [3.788, 1.796, 5.692], [3.784, 5.354, 5.692], [5.033, 0.059, 6.768], [3.802, 4.346, 6.801], [1.225, 0.86, 6.833], [3.794, 0.795, 6.872], [1.302, 4.455, 6.891], [0.035, 3.61, 6.904], [2.551, 3.624, 6.914], [2.485, 0.042, 6.912], [0.109, 2.019, 8.446], [1.749, 5.855, 8.53], [2.624, 2.917, 9.011], [0.081, 4.334, 10.031], [4.033, 6.872, 9.958], [1.48, 0.67, 10.587], [2.502, 4.81, 11.266], [4.011, 2.205, 11.366], [3.177, -0.014, 12.81], [4.917, 4.811, 12.793], [1.502, 2.447, 12.766], [0.66, 0.058, 14.214], [2.327, 4.816, 14.255], [4.034, 2.398, 14.224], [3.148, 0.082, 15.716], [4.816, 4.762, 15.64], [1.566, 2.472, 15.667]]}}, {"contact_face": "(110)", "contact_strains_percent": [5.7, 5.7], "area_angstrom2": 26.9, "formula": "C72Au18", "electron_barrier_eV": 3.76, "hole_barrier_eV": 1.53, "interface_energy_J_per_m2": 4.94, "k_mesh": [6, 4, 1], "largest_force_eV_per_angstrom": 0.328, "relaxation_settled": true, "thickest_mixed_layer_angstrom": 0.0, "contact_atoms": 18, "contact_atoms_over_3.6_angstrom_from_the_semiconductors": 14, "structure_from_the_learned_potential": {"lattice_angstrom": [[2.518, 3.561, 0.0], [-5.035, 3.561, 0.0], [-1.433, 1.869, 28.641]], "species": ["Au", "Au", "Au", "Au", "Au", "Au", "C", "C", "C", "C", "C", "C", "C", "C", "C", "C", "C", "C", "C", "C", "C", "C", "C", "C", "C", "C", "C", "C", "C", "C", "C", "C", "C", "C", "C", "C", "C", "C", "C", "C", "C", "C", "C", "C", "C", "C", "C", "C", "C", "C", "C", "C", "C", "C", "C", "C", "C", "C", "C", "C", "C", "C", "C", "C", "C", "C", "C", "C", "C", "C", "C", "C", "C", "C", "C", "C", "C", "C", "Au", "Au", "Au", "Au", "Au", "Au", "Au", "Au", "Au", "Au", "Au", "Au"], "cartesian_positions_angstrom": [[1.14, 4.673, -11.264], [-1.39, 6.433, -11.06], [1.08, 2.029, -10.475], [-1.359, 3.73, -10.493], [0.689, 3.99, -8.579], [-3.201, 3.986, -8.499], [-1.294, 1.824, -6.972], [0.034, 2.617, -6.955], [1.295, 1.782, -6.884], [-2.558, 2.67, -6.887], [-2.497, 6.123, -6.761], [-1.271, 5.453, -6.742], [0.01, 3.548, -5.694], [1.25, 4.462, -5.692], [-1.248, 4.401, -5.68], [-0.007, 0.047, -5.681], [-3.775, 4.448, -5.656], [-2.517, 3.572, -5.651], [0.001, 2.666, -4.413], [-1.264, 1.783, -4.414], [-2.514, 6.233, -4.399], [-1.251, 5.338, -4.4], [1.26, 1.781, -4.4], [-2.519, 2.672, -4.401], [-2.518, 3.561, -3.147], [-1.259, 4.451, -3.147], [-2.518, 7.121, -3.147], [-3.777, 4.451, -3.147], [0.0, 3.561, -3.147], [-1.259, 0.89, -3.147], [-1.259, 5.341, -1.888], [-2.518, 2.67, -1.888], [-3.777, 5.341, -1.888], [-2.518, 6.231, -1.888], [-1.259, 1.78, -1.888], [0.0, 2.67, -1.888], [-2.518, 3.561, -0.629], [-1.259, 4.451, -0.629], [-2.518, 7.121, -0.629], [-3.777, 4.451, -0.629], [0.0, 3.561, -0.629], [1.259, 4.451, -0.629], [-1.259, 5.341, 0.629], [-2.518, 2.67, 0.629], [-3.777, 5.341, 0.629], [-2.518, 6.231, 0.629], [-1.259, 1.78, 0.629], [0.0, 2.67, 0.629], [-2.518, 3.561, 1.888], [-1.259, 4.451, 1.888], [-2.518, 7.121, 1.888], [-3.777, 4.451, 1.888], [0.0, 3.561, 1.888], [1.259, 4.451, 1.888], [-1.259, 5.341, 3.147], [-2.518, 2.67, 3.147], [-3.777, 5.341, 3.147], [-2.518, 6.231, 3.147], [-1.259, 1.78, 3.147], [0.0, 2.67, 3.147], [-3.778, 4.447, 4.403], [-0.006, 3.562, 4.4], [-0.003, -0.003, 4.405], [-1.261, 4.447, 4.412], [1.251, 4.452, 4.403], [-2.523, 3.56, 4.417], [-0.006, 2.663, 5.65], [1.254, 1.793, 5.652], [-2.512, 6.184, 5.691], [-1.272, 1.824, 5.688], [-2.53, 2.683, 5.7], [-1.256, 5.329, 5.7], [-0.022, 0.118, 6.747], [1.265, 4.343, 6.768], [0.03, 3.557, 6.878], [-3.819, 4.447, 6.884], [-1.231, 4.389, 6.955], [-2.56, 3.6, 6.981], [0.562, 2.204, 8.486], [-3.105, 2.201, 8.574], [-0.207, 3.798, 10.464], [-2.64, 5.5, 10.496], [-0.159, 1.082, 11.035], [-2.669, 2.887, 11.26], [1.122, 2.897, 12.951], [-1.369, 4.652, 12.992], [-1.47, 2.056, 14.342], [-4.003, 3.85, 14.295], [-1.587, 4.803, 15.647], [0.951, 3.011, 15.678]]}, "structure_relaxed_in_r2scan": {"lattice_angstrom": [[2.518, 3.561, 0.0], [-5.035, 3.561, 0.0], [-1.435, 1.886, 28.639]], "species": ["Au", "Au", "Au", "Au", "Au", "Au", "C", "C", "C", "C", "C", "C", "C", "C", "C", "C", "C", "C", "C", "C", "C", "C", "C", "C", "C", "C", "C", "C", "C", "C", "C", "C", "C", "C", "C", "C", "C", "C", "C", "C", "C", "C", "C", "C", "C", "C", "C", "C", "C", "C", "C", "C", "C", "C", "C", "C", "C", "C", "C", "C", "C", "C", "C", "C", "C", "C", "C", "C", "C", "C", "C", "C", "C", "C", "C", "C", "C", "C", "Au", "Au", "Au", "Au", "Au", "Au", "Au", "Au", "Au", "Au", "Au", "Au"], "cartesian_positions_angstrom": [[1.128, 4.725, -11.244], [-1.39, 6.471, -11.116], [1.08, 2.061, -10.5], [-1.358, 3.785, -10.507], [0.687, 3.986, -8.567], [-3.197, 3.999, -8.516], [-1.299, 1.83, -6.961], [0.031, 2.616, -6.943], [1.285, 1.78, -6.868], [-2.559, 2.662, -6.88], [-2.513, 6.133, -6.767], [-1.285, 5.453, -6.755], [0.002, 3.554, -5.694], [1.241, 4.468, -5.693], [-1.26, 4.408, -5.688], [-0.018, 0.048, -5.679], [-3.782, 4.437, -5.649], [-2.522, 3.571, -5.656], [0.01, 2.67, -4.413], [-1.259, 1.789, -4.414], [-2.523, 6.236, -4.402], [-1.261, 5.348, -4.4], [1.261, 1.78, -4.399], [-2.52, 2.67, -4.403], [-2.518, 3.561, -3.147], [-1.259, 4.451, -3.147], [-2.518, 7.121, -3.147], [-3.777, 4.451, -3.147], [0.0, 3.561, -3.147], [-1.259, 0.89, -3.147], [-1.259, 5.341, -1.888], [-2.518, 2.67, -1.888], [-3.777, 5.341, -1.888], [-2.518, 6.231, -1.888], [-1.259, 1.78, -1.888], [0.0, 2.67, -1.888], [-2.518, 3.561, -0.629], [-1.259, 4.451, -0.629], [-2.518, 7.121, -0.629], [-3.777, 4.451, -0.629], [0.0, 3.561, -0.629], [1.259, 4.451, -0.629], [-1.259, 5.341, 0.629], [-2.518, 2.67, 0.629], [-3.777, 5.341, 0.629], [-2.518, 6.231, 0.629], [-1.259, 1.78, 0.629], [0.0, 2.67, 0.629], [-2.518, 3.561, 1.888], [-1.259, 4.451, 1.888], [-2.518, 7.121, 1.888], [-3.777, 4.451, 1.888], [0.0, 3.561, 1.888], [1.259, 4.451, 1.888], [-1.259, 5.341, 3.147], [-2.518, 2.67, 3.147], [-3.777, 5.341, 3.147], [-2.518, 6.231, 3.147], [-1.259, 1.78, 3.147], [0.0, 2.67, 3.147], [-3.771, 4.453, 4.404], [0.002, 3.566, 4.397], [0.01, 0.003, 4.402], [-1.257, 4.445, 4.41], [1.262, 4.449, 4.4], [-2.523, 3.562, 4.416], [-0.004, 2.664, 5.647], [1.251, 1.792, 5.656], [-2.519, 6.184, 5.69], [-1.268, 1.825, 5.68], [-2.527, 2.684, 5.697], [-1.252, 5.334, 5.69], [-0.022, 0.107, 6.759], [1.272, 4.354, 6.772], [0.033, 3.563, 6.867], [-3.817, 4.444, 6.879], [-1.223, 4.397, 6.941], [-2.555, 3.614, 6.959], [0.582, 2.224, 8.514], [-3.097, 2.211, 8.563], [-0.189, 3.84, 10.498], [-2.624, 5.563, 10.513], [-0.14, 1.127, 11.108], [-2.658, 2.944, 11.246], [1.095, 2.902, 12.967], [-1.353, 4.712, 12.995], [-1.473, 2.086, 14.344], [-4.001, 3.872, 14.305], [-1.552, 4.841, 15.644], [0.931, 3.016, 15.674]]}}], "run_times": ["structure search with the learned potential PET-MAD, 3 runs (90 to 140 atoms): 678 to 1,098 s each on 16 vCPUs (AMD EPYC).", "r²SCAN relaxation in our DFT code, 3 runs (90 to 140 atoms): 81 to 291 s each on 16 vCPUs (AMD EPYC, Intel Xeon).", "r²SCAN single point in our DFT code (140 atoms): 309 s on 16 vCPUs (AMD EPYC).", "r²SCAN single point in our DFT code, 2 runs (90 to 121 atoms): 46 to 73 s each on 16 vCPUs (AMD EPYC)."]}